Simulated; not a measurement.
{"guest": "F", "face": "Ni(111)", "about": "F on the face and between the atoms under it. That bears on whether it gathers at the face of a growing film of Ni, or is buried in it.", "coverage": "5 F atoms in the cell, or 10.5 on each nm². One goes under the face while the others stay on their sites.", "method": "Plane-wave PAW DFT in VASP 6.6.1, with its usual datasets at 450 eV. rev-vdW-DF2 made the structures, from the proposals of the learned potential PET-MAD. RPBE, BEEF-vdW and r²SCAN+rVV10 are single points on those, with all lengths scaled to each one's own lattice. The face is an ideal one, in a small cell with no other defect, and energies are electronic unless they say otherwise. The slab is Ni54, 10.1 Å thick with its lowest 18 atoms held, in a cell of 0.48 nm² by 23.6 Å. Its k-mesh is 3×3 for structures and 5×5 for energies, which are extrapolated from a Gaussian smearing of 0.2 eV, and have a dipole correction. The slab is a ferromagnet in every run, and rev-vdW-DF2's nonlocal term has its form for spin. Against rev-vdW-DF2's, lengths are +1.8% in RPBE, +1.2% in BEEF-vdW, -0.6% in r²SCAN+rVV10. A depth is measured from the surface that a ball of radius 4 Å traces as it rolls over the film's nuclei. An atom is on the face where that is negative, shallow down to 2.15 Å, and deep from there to 4.3 Å.", "search": "PET-MAD relaxed 64 layers on the lone atom's sites, and DFT 3 of them. The layer is the lowest whose atoms all stay apart and on the face. The atom that goes under is PET-MAD's most weakly bound, among those whose removal moves no other by over 0.9 Å, if there are any. PET-MAD relaxed 480 starts of that atom, on the face and under it, and found 68 minima that leave the other atoms on their sites. DFT relaxed the lowest few of each zone, and also started in up to three shallow holes where PET-MAD has no minimum. A zone's state is the lowest that ended there. Any structure in which whole planes of the film had slid was set aside, even if lower, since these values are for the unfaulted film. PET-MAD then tried 65 bands between near minima, and 48 pushes of the atom. A top is the highest saddle that DFT converged on the lowest route that was found between two states, and was followed down on both sides. A route may begin at any site on the face whose depth is less than −0.8 Å, since moves along the face are taken to be easier. A lower state or route may exist, and a hop this near the face needn't have the bulk's barrier. Last, as a test, each buried state with a film atom over 0.6 Å off its clean site was shaken at random, by about 0.08 Å an atom, and relaxed again. One such shake can miss an unstable state.", "known_errors": ["Our check against measurements, mostly quoted ones, had only lone atoms in pure metals, with no halogen and only two on a lattice site. It added the interstitials' zero-point energies. For the deepest H's energy against the enthalpy of solution in the bulk, in 14 cases (H), rev-vdW-DF2 was off by a mean 0.11 eV (24% of their mean size), and by 21% in the changes between them, which met our mark. The first figure is 42% in RPBE, 52% in BEEF-vdW and 23% in r²SCAN+rVV10. For the face's state against the deepest, beside the enthalpy of segregation, in 15 cases (C, S, Si and H), rev-vdW-DF2 was off by a mean 0.29 eV (23% of their mean size), and by 56% in the changes between them, which missed our mark. The first figure is 25% in RPBE, 25% in BEEF-vdW and 30% in r²SCAN+rVV10. Those on a lattice site were off by 0.70 eV (50%) and 0.75 eV (79%), against measurements that we had marked beforehand as weak.", "For the barriers against measured ones, most of which are of diffusion in the bulk and were set beside the inner hop's, in 15 cases (C, H, N and O), rev-vdW-DF2 was off by a mean 0.24 eV (18% of their mean size), and by 34% in the changes between them, which missed our mark. The first figure is 17% in RPBE, 19% in BEEF-vdW and 19% in r²SCAN+rVV10.", "In random samples, the differences between a case's states and tops moved by a mean 0.01 eV (1% of their mean size) and at most 0.10 eV, in 174 cases, with two more k-points each way in rev-vdW-DF2. Lone atoms' formation energies then moved by a mean 0.01 eV (1% of their mean size) and at most 0.14 eV, in 171 cases. The Bader charges' grid wasn't tested.", "Our DFT code, a second code with its own datasets, differed on the energies between states and tops by a mean 0.02 eV (1% of their mean size) and at most 0.14 eV, in 122 cases, and in r²SCAN+rVV10 by a mean 0.02 eV (1% of their mean size) and at most 0.15 eV, in 122 cases. It didn't repeat the formation energies.", "On lattice sites, a larger slab moved those differences in rev-vdW-DF2 by a mean 0.11 eV (13% of their mean size) and at most 0.53 eV, in 18 cases, and the formation energies by a mean 0.09 eV (5% of their mean size) and at most 0.59 eV, in 20 cases.", "Between the atoms, a larger slab moved those differences in rev-vdW-DF2 by a mean 0.08 eV (4% of their mean size) and at most 0.37 eV, in 9 cases, and the formation energies by a mean 0.05 eV (4% of their mean size) and at most 0.20 eV, in 9 cases.", "With three times the starts, on the same potential, 1 of 119 states and 1 of 15 tops were new or over 0.05 eV lower."], "states": {"on the face": {"mean_formation_energy_eV": {"from": "HF less ½ H2, in the gas", "rev-vdW-DF2": -0.12, "RPBE": 0.16, "BEEF-vdW": -0.08, "r²SCAN+rVV10": -0.5, "range": "0.66 eV, 307% of their mean size", "signs": "differ"}, "in_rev-vdW-DF2": {"depth_Å": -1.62, "height_over_the_clean_face's_outermost_atoms_Å": 1.44, "nearest_neighbours_Å": {"Ni": [1.99, 2.02, 2.02]}, "nearest_other_guest_Å": 2.65, "bader_charge_e": -0.6, "largest_move_of_a_film_atom_Å": 0.14, "strain_energy_of_the_film_without_its_guests_on_the_structures_mesh_eV": 0.18, "change_of_the_cell's_moment_μB": 2.0, "wavenumbers_cm-1": "227 261 361", "it_and_its_neighbours_Å": "F 0.00 0.00 1.44; Ni -1.27 0.77 0.11; Ni -0.02 -1.48 0.07; Ni 1.33 0.73 0.11; F -2.64 0.75 1.56; F 1.19 -2.37 1.44; F -3.54 -2.14 1.42; F 1.87 2.01 1.54"}}, "shallow": {"energy_over_that_on_the_face_eV": {"rev-vdW-DF2": 3.14, "RPBE": 3.14, "BEEF-vdW": 2.91, "r²SCAN+rVV10": 3.68, "range": "0.77 eV, 24% of their mean size", "signs": "agree"}, "in_rev-vdW-DF2": {"depth_Å": 0.56, "height_over_the_clean_face's_outermost_atoms_Å": 0.02, "nearest_neighbours_Å": {"Ni": [1.89, 1.89, 1.89]}, "nearest_other_guest_Å": 3.67, "bader_charge_e": -0.7, "largest_move_of_a_film_atom_Å": 0.99, "strain_energy_of_the_film_without_its_guests_on_the_structures_mesh_eV": 3.51, "change_of_the_cell's_moment_μB": 1.0, "wavenumbers_cm-1": "316 362 378", "it_and_its_neighbours_Å": "F 0.00 0.00 0.02; Ni 0.26 -1.64 0.93; Ni -1.54 0.61 0.93; Ni 1.30 1.04 0.92; F -3.08 0.68 1.89; F 0.97 -3.01 1.88; F -3.70 -2.13 1.40; F 2.13 2.34 1.88"}}, "deep": "No minimum was found that leaves the other atoms on their sites. DFT's starts there ended 7 with one of the film's atoms moved by over 1.5 Å. The lowest structure at that depth, with one of the film's atoms moved by over 1.5 Å, lies +3.14 eV from the state on the face, in rev-vdW-DF2 on the structures' mesh."}, "barriers": {"from the face to the shallow state": "rev-vdW-DF2's band along the straight way found no saddle, so any is too slight for it to resolve. The barrier is then about the rise from the lower state to the higher, and the way back is nearly free."}, "run_times": ["rev-vdW-DF2 single points on a crystal at several volumes in VASP (1 atoms): 356 s on 16 vCPUs (AMD EPYC).", "RPBE single points on a crystal at several volumes in VASP (1 atoms): 41 s on 16 vCPUs (AMD EPYC).", "BEEF-vdW single points on a crystal at several volumes in VASP (1 atoms): 380 s on 16 vCPUs (AMD EPYC).", "r²SCAN+rVV10 single points on a crystal at several volumes in VASP (1 atoms): 106 s on 16 vCPUs (AMD EPYC).", "a search with the learned potential PET-MAD, 7 runs (54 to 59 atoms): 23 to 3,529 s each on 16 vCPUs (AMD EPYC, Intel Xeon).", "rev-vdW-DF2 relaxation of a slab in VASP, with the learned potential PET-MAD choosing the steps, 23 runs (54 to 59 atoms): 1,808 to 16,358 s each on 16 vCPUs (AMD EPYC, Intel Xeon).", "rev-vdW-DF2 single point on a slab in VASP, with Bader's charges by critic2, 5 runs (54 to 59 atoms): 1,533 to 10,249 s each on 16 vCPUs (AMD EPYC, Intel Xeon).", "RPBE, BEEF-vdW and r²SCAN+rVV10 single points on a slab in VASP, 3 runs (54 to 59 atoms): 5,758 to 14,018 s each on 16 vCPUs (AMD EPYC, Intel Xeon).", "rev-vdW-DF2 test for spin, force constants of a guest, and single point without it in VASP, 2 runs (59 atoms): 2,341 to 3,236 s each on 16 vCPUs (AMD EPYC, Intel Xeon).", "rev-vdW-DF2 band between two minima in VASP, with the learned potential PET-MAD choosing the steps (59 atoms): 15,086 s on 32 vCPUs (AMD EPYC).", "rev-vdW-DF2 relaxation of a molecule, and its single points in four functionals, in VASP, 2 runs (2 atoms): 132 to 278 s each on 16 vCPUs (AMD EPYC, Intel Xeon)."]}